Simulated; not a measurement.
{"reaction": "[BiCl3]2 → 2 BiCl3", "what": "Splitting the dimer of bismuth trichloride, in the gas", "about": "Each species is calculated as one uncharged molecule in vacuum, in its lowest form found, whatever its form in a real solid, liquid or vapour. Molecules are chosen to fill series, and some have never been made.", "series": ["Splitting the dimer of MCl3, in the gas", "Splitting the dimer of BiZ3, in the gas"], "method": {"program": "The DFT code, in Gaussian basis sets, with all electrons and scalar relativity (X2C).", "structures": "Shapes, conformers and spins were searched with the learned potential OrbMol-v2. The lowest few of each spin were then relaxed in PBE0-D3(BJ), which also gave the harmonic vibrations. That used x2c-TZVPPall on C and H, and the energies' basis on other atoms.", "energies": "Single points on those structures, each with a search for lower electronic states, in x2c-TZVPPall (quadruple zeta from K on) with added diffuse functions, and with no counterpoise correction. Open shells are unrestricted, and so is a singlet where that lowers it. Each species has the spin that is lowest in ωB97M-V, which is the main method. ωB97M(2) is a double hybrid.", "CCSD(T)": "On restricted Hartree–Fock orbitals, in x2c-TZVPPall, plus MP2's change on going to x2c-QZVPPall with added diffuse functions. Hf to Hg instead have cc-pwCVTZ-PP and cc-pwCVQZ-PP, with core potentials. The valence is correlated, with any shells just under it, and the rest is frozen. It isn't extrapolated to a complete basis.", "thermal_terms": "An ideal gas at 1 bar, of rigid rotors with PBE0-D3(BJ)'s unscaled harmonic vibrations. The entropy of modes under about 100 cm⁻¹ is damped by Grimme's formula. Only one conformer counts, so entropies and free energies of floppy molecules are rough. All the methods share these terms, and the spin–orbit shift.", "charges_and_bond_orders": "Intrinsic charges and spin populations come from the DFT code's own form of intrinsic atomic orbitals, and bond orders are Wiberg–Mayer indices in similar orbitals.", "spin_orbit_coupling": "Its shift is that of self-consistent two-component PBE0, in a triple-zeta basis with spin–orbit core potentials on heavy atoms. A light degenerate radical has its first-order lowering instead, and a free F, Cl or Br atom has its hydride's shift plus that lowering (an atom's from the DFT code's built-in PBE atom)."}, "check_against_measurements": "This reaction counts as unchecked, as the check had too few cases like it. On 20 measured enthalpies of splitting dimers (halides of Li, Na, K, Al, Ga, In, Sn and Fe, and Al2Me6), ωB97M-V is off by a mean of 5 kJ/mol (3.1%), and passes the marks that were set beforehand.", "check_of_the_search": "Of 139 random reactions that were searched again, with 2.5 times the effort and other random starts, 0 of 263 species and 2 of 32 saddles came out over 4 kJ/mol lower. The largest fall in a barrier was 41 kJ/mol (13%). The reaction enthalpies moved by a mean of 0.1 kJ/mol (0.04%). That leaves out 1 whose repeat hadn't ended.", "products_less_reactants": {"enthalpy_at_298_K_kJ_per_mol": {"ωB97M-V": 48.5, "PBE0-D3(BJ)": 47.9, "r²SCAN-D4": 44.3, "ωB97M(2)": 47.2, "CCSD(T)": 47.1}, "agreement": "The 5 values agree on its sign. They span 4 kJ/mol, or 9% of ωB97M-V's.", "its_parts_kJ_per_mol": {"ωB97M-V electronic energy": 56.3, "spin–orbit shift": -3.0, "PBE0-D3(BJ) zero-point energy": -1.5, "heating to 298 K": -3.4}, "PBE0-D3(BJ)_entropy_at_298_K_J_per_mol_K": 154, "ωB97M-V_Gibbs_energy_at_1_bar_kJ_per_mol": {"298 K": 3, "500 K": -33, "700 K": -69}, "D3(BJ)_dispersion's_part_of_PBE0's_value_kJ_per_mol": 20.3}, "ceilings_on_the_rate": {"method": "A rough ceiling, as no path was searched: the equilibrium constant, times the rate at which the two products would rejoin if every collision of hard spheres 5 Å across did so, and at most kT/h. A barrier to rejoining, a change of spin or the need to line up makes the real rate lower, perhaps by powers of ten. It's the forward rate alone, in the high-pressure limit, so a small molecule at a reactor's pressure can be far slower, and a surface far faster. The rates aren't checked against measurements, and an error of 10 kJ/mol changes one 8-fold at 300 °C. The methods share their entropies, whose error can be tenfold too, and isn't in the spread.", "200 °C": {"log10_of_the_rate_per_s": {"ωB97M-V": 12.3, "PBE0-D3(BJ)": 12.4, "r²SCAN-D4": 12.8, "ωB97M(2)": 12.5, "CCSD(T)": 12.5}, "spread_across_methods_in_powers_of_ten": 0.5, "in_ωB97M-V": {"set_by": "the products' parting", "ΔH_kJ_per_mol": 46, "log10_of_the_prefactor_of_exp(−ΔH/RT)_per_s": 17.3}}, "300 °C": "In every method it's at the cap that kT/h sets, 10^13.1 per s, so the energies don't limit it.", "400 °C": "In every method it's at the cap that kT/h sets, 10^13.1 per s, so the energies don't limit it."}, "species": [{"species": "[BiCl3]2", "name": "bismuth trichloride dimer", "formula": "Bi2Cl6", "spin": "singlet", "starts_relaxed": {"by the learned potential": 48, "by DFT, until clearly higher": 6}, "in_PBE0-D3(BJ)": {"bonds_to_the_centre": [{"ligand": "Cl", "count": 2, "distances_Å": {"Bi–Cl": 2.425}, "bond_order": 0.85, "relaxed_force_constant_N_per_m": 190, "ligand's_intrinsic_charge_e": -0.39}, {"ligand": "Cl", "count": 1, "binds": "bridging", "distances_Å": {"Bi–Cl": [2.493, 3.155]}, "sum_of_those_bonds'_orders": 0.84, "ligand's_intrinsic_charge_e": -0.4}, {"ligand": "Cl", "count": 2, "distances_Å": {"Bi–Cl": 2.453}, "bond_order": 0.79, "relaxed_force_constant_N_per_m": 165, "ligand's_intrinsic_charge_e": -0.39}, {"ligand": "Cl", "count": 1, "distances_Å": {"Bi–Cl": 2.436}, "bond_order": 0.82, "relaxed_force_constant_N_per_m": 188, "ligand's_intrinsic_charge_e": -0.4}], "angles_degrees": {"Cl–Bi–Cl": [95, 96, 98]}, "distance_between_the_centres_Å": 4.031, "bond_order_between_the_centres": 0.0, "centre's_charge_e": {"intrinsic": 1.17, "Bader": 1.62}, "dipole_moment_D": 2.42, "highest_filled_level_eV": -8.78, "orbital_gap_eV": 6.07, "zero_point_energy_kJ_per_mol": 17.5, "entropy_at_298_K_J_per_mol_K": 542, "strongest_harmonic_infrared_bands_[cm⁻¹,km/mol]": [[140, 28], [291, 71], [317, 101], [327, 94], [344, 62]], "atoms_Å": "Bi 0.000 0.000 0.000; Cl 0.463 -1.116 -2.103; Cl 0.490 2.267 -0.728; Cl -2.461 0.180 -0.352; Bi -2.978 -1.425 2.313; Cl -1.402 0.260 3.145; Cl -3.121 -2.686 4.393; Cl -1.226 -2.818 1.302"}}, {"species": "BiCl3", "name": "bismuth trichloride", "formula": "BiCl3", "spin": "singlet", "starts_relaxed": {"by the learned potential": 16, "by DFT, until clearly higher": 3}, "in_PBE0-D3(BJ)": {"bonds_to_the_centre": [{"ligand": "Cl", "count": 3, "distances_Å": {"Bi–Cl": 2.422}, "bond_order": 0.85, "relaxed_force_constant_N_per_m": 201, "ligand's_intrinsic_charge_e": -0.38}], "angles_degrees": {"Cl–Bi–Cl": [98]}, "centre's_charge_e": {"intrinsic": 1.15, "Bader": 1.56}, "dipole_moment_D": 3.77, "highest_filled_level_eV": -8.81, "orbital_gap_eV": 6.51, "zero_point_energy_kJ_per_mol": 8.0, "entropy_at_298_K_J_per_mol_K": 348, "strongest_harmonic_infrared_bands_[cm⁻¹,km/mol]": [[103, 2], [119, 4], [329, 142], [354, 18]], "atoms_Å": "Bi 0.000 0.000 0.000; Cl -1.336 1.530 1.320; Cl 0.137 1.334 -2.018; Cl 2.165 0.573 0.924"}}], "notes_on_the_results": {"remarks": ["The dimer is bridged by 1 Cl."]}, "run_times": ["search over shapes, conformers and spins, with the learned potential OrbMol-v2, 2 runs (4 to 8 atoms): 13 to 118 s each on 4 vCPUs (AMD EPYC).", "PBE0-D3(BJ) relaxations and vibrations, in the DFT code (8 atoms): 1,524 s on 8 vCPUs (AMD EPYC).", "single points in four functionals, with PBE0's charges and bond orders, in the DFT code (8 atoms): 152 s on 8 vCPUs (AMD EPYC).", "PBE0-D3(BJ) relaxations and vibrations, in the DFT code (4 atoms): 229 s on 4 vCPUs (AMD EPYC).", "single points in four functionals, with PBE0's charges and bond orders, in the DFT code (4 atoms): 73 s on 4 vCPUs (AMD EPYC).", "PBE0 single points without and with spin–orbit coupling, in the DFT code (8 atoms): 34 s on 8 vCPUs (AMD EPYC).", "CCSD(T) in a triple-zeta basis, and MP2 in a quadruple-zeta one, in the DFT code (8 atoms): 179 s on 32 vCPUs (AMD EPYC).", "PBE0 single points without and with spin–orbit coupling, in the DFT code (4 atoms): 8 s on 4 vCPUs (AMD EPYC).", "CCSD(T) in a triple-zeta basis, and MP2 in a quadruple-zeta one, in the DFT code (4 atoms): 22 s on 8 vCPUs (AMD EPYC)."]}